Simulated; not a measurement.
{"formula": "Sr5AgO6", "space_group": "C2/m", "property": "Bader charges", "method": {"name": "r²SCAN, with Bader's analysis of the density", "program": "our DFT code", "known_error": "In our tests on over 100 crystals, our DFT code's and VASP's mean charges of an element differed by 0.01 e in the median, and by about 0.3 e at most, in perchlorates, where our DFT code's match a calculation with all the electrons."}, "notes": ["Sites are numbered by element in the order of the structure's list, and are given only where an element's atoms differ by 0.05 e or more.", "A Bader charge is not an oxidation state: in a salt it's usually smaller, and in an alloy it also counts how the atoms share the space.", "Our own script averages the atoms' charges, and gives any maximum of the density on a bond between two like atoms of a non-metal or metalloid to those atoms.", "The remaining notes are on the crystal's structure and ground state.", "r²SCAN can choose the wrong magnetic order, or give one to a crystal that really has none."], "caution": "The crystal's structure or ground state is in some doubt; see the notes after the results.", "values": {"mean_charges_e": {"Ag": 0.72, "Sr": 1.54, "O": -1.4}, "charges_of_unlike_sites_e": {"O1": -1.47, "O2": -1.37}, "mean_basin_volumes_Å3": {"Ag": 18.8, "Sr": 16.6, "O": 16.0}}, "structure": {"cell": {"a": 6.353, "b": 10.61, "c": 6.352, "beta": 112.22}, "sites": [["Ag", "2a", 0, 0, 0], ["Sr", "2d", 0, 0.5, 0.5], ["Sr", "4g", 0, 0.3361, 0], ["Sr", "4h", 0, 0.1616, 0.5], ["O", "4i", 0.2633, 0, 0.7289], ["O", "8j", 0.2371, 0.1623, 0.2406]], "relaxed_in": "r²SCAN", "starting_structure": "a calculated one from the Alexandria database"}, "ground_state": {"method": "r²SCAN", "program": "our DFT code", "energy_above_hull_meV_per_atom": 78, "magnetic_order": "antiferromagnetic", "kind_of_order_is_decided_in_this_method": false}, "notes_on_the_results": {"notes": ["The remaining notes are on the crystal's structure and ground state.", "The magnetic order is undecided, since the lowest states are too close to rank with confidence.", "The gap depends on the order: in r²SCAN and on the same k-points, another state, with a net moment of 1.0 μB per formula unit, has a gap that is 0.14 eV narrower.", "Without a U, the gap in r²SCAN of a compound with moments on an open d shell can be several times too narrow."]}, "run_times": {"this_property": ["Our DFT code, r²SCAN single point with Bader charges (24 atoms, 108 k-points, spin-polarised): 30 s on 16 vCPUs (AMD EPYC)."]}}